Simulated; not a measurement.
{"material": "amorphous SiO₂/largely crystalline HfO₂ with an oxide layer of 50% Sr and 50% Ta", "family": "dipole layers between amorphous silica and largely crystalline hafnia", "design": {"dopant": "Ta", "codopant": "Sr", "share": 50}, "added_cations_1e14_per_cm2": {"Sr": 3.63, "Ta": 3.63}, "method": "Learned potentials made this structure. NEP89 quenched the two films, and PET-MAD relaxed them, and then, with every mass set to 25 u, melted the middle of the stack at 5000 K, held it at 3200 K for 4.5 ps, cooled it to 1400 K in 9 ps and then to 100 K, and relaxed it. r²SCAN at 500 eV (PAW, Γ point, dipole correction) then relaxed it for up to 12 steps, towards 0.12 eV/Å. Atoms tagged 0 stayed where the potentials put them, and those tagged 2 moved as one body. The undoped stacks' and crystalline oxides' values were calculated beforehand in the DFT code, with the same PAW files. A threshold shift is the vacuum step of a blank, which is the same stack with a layer of HfO₂, less this stack's.", "check_against_measurements": "This method missed its check: for six elements, differences between mean shifts were 0.32 V off, where 0.25 was allowed and predicting no change gives 0.44. That supports a large change's direction, and not its size. The other quantities are unchecked. Measured with Sr alone, in other stacks: the most negative of five caps of unknown dose (Kirsch et al., Applied Physics Letters, 2008), whose shifts were 0.25 to 0.6 V in size (Sivasubramani et al., VLSI Symposium 2007).", "limits": "There is no silicon channel, gate metal or fixed charge, and the layer was put at the interface by hand. The potentials have no explicit long-range electrostatics. PET-MAD's energies favour large dipoles more than r²SCAN's do, so it probably exaggerates differences between layers. The slab's free faces can set its gap. The melt's height is fixed by an assumed volume for each oxide, which the added thickness mostly repeats.", "note": "This is one small glass. Its step scatters from glass to glass by 0.6 to 1.2 V, depending on the layer, so only the mean of many is a prediction. A state's shares are as the DFT code divides it among the atoms, and another division would give other shares.", "zero_of_the_shifts": "The blank only adds HfO₂ to HfO₂, which should shift nothing, yet its vacuum step lies 0.26 ± 0.05 V from that of the stack with no layer, for an unknown cause. So the zero of these shifts is unsure by about that much, and those from the blank were mostly more negative than the measured ones.", "threshold_shift_of_all_cells_V": {"mean": -0.627, "standard_error": 0.074, "cells": 128, "mean_from_the_stack_with_no_layer": -0.362}, "r2SCAN": {"vacuum_step_hafnia_less_silica_eV": -1.839, "slab_gap_eV": 4.171, "highest_filled_state_shares": {"Si": 0.0, "O": 0.95, "Hf": 0.05, "Sr": 0.0, "Ta": 0.0}, "lowest_empty_state_shares": {"Si": 0.01, "O": 0.35, "Hf": 0.09, "Sr": 0.01, "Ta": 0.54}, "threshold_shift_V": -0.243, "largest_force_left_eV_per_angstrom": 0.652, "dopants": {"Sr": {"effective_coordination_number": 5.13, "oxygen_bond_angstrom": 2.566, "share_of_its_oxygens_on_Si": 0.4, "share_of_its_oxygens_on_Hf": 0.33}, "Ta": {"effective_coordination_number": 5.2, "oxygen_bond_angstrom": 1.959, "share_of_its_oxygens_on_Si": 0.21, "share_of_its_oxygens_on_Hf": 0.58}}, "Si_O_Si_bridges": 44, "oxygens_on_one_Si": 8, "O_O_bonds": 0}, "structure_from_the_learned_potentials": {"cell_angstrom": [10.5, 10.5, 29.0], "elements": "Si Si Si O O Si O Si O O O O O Si O Si O Si O O O Si O O Si O O O O O Si Si Si O Si Si O Si O O O O Si O Si O O O O O Si Si O O O Si Si O O O Si O O Si O O O O O O O O Hf O O O Hf O O O O O O O O O O O Hf Hf O O O O Hf O Hf Hf Hf Hf Hf O O O O Hf O Hf O Hf Hf O O O O Hf O O Hf O Hf Hf Hf O O Hf Hf O Hf Hf O O O O Hf O O O O O O O O O O O Sr Ta O Sr Ta O O O O O O O O Ta Sr O Sr O Ta O", "tags": "1000001001111010101000100000111111001100000110100011111111101111011010001222122122122221111112211121212112121222112111222112211122122121112212211111111111111111111111", "positions_angstrom": [[4.569, 5.443, 11.556], [4.351, 6.326, 8.651], [2.448, 8.462, 7.802], [2.838, 4.144, 5.962], [7.627, 9.33, 5.105], [5.653, 1.527, 7.552], [5.243, 0.628, 8.803], [7.677, 0.293, 5.799], [6.146, 0.677, 6.232], [2.477, 2.462, 12.464], [6.218, 8.201, 11.507], [4.033, 6.274, 10.255], [4.045, 6.061, 12.981], [7.079, 5.138, 5.905], [8.801, 0.624, 16.364], [1.261, 4.443, 6.212], [1.891, 3.57, 10.114], [0.442, 7.311, 6.153], [4.104, 9.503, 10.69], [1.574, 8.473, 6.419], [0.241, 3.421, 5.411], [9.214, 2.897, 5.727], [8.448, 7.071, 12.293], [8.537, 1.519, 5.068], [8.112, 7.9, 5.735], [5.745, 7.101, 8.493], [7.882, 7.853, 7.356], [10.353, 6.924, 7.604], [9.823, 3.676, 9.995], [0.429, 7.742, 12.805], [0.265, 7.28, 9.177], [9.702, 8.095, 11.862], [7.134, 6.877, 11.347], [0.68, 5.89, 9.887], [7.291, 6.694, 8.345], [4.309, 4.074, 6.641], [2.279, 2.166, 15.101], [5.236, 9.462, 11.888], [3.362, 9.729, 8.15], [4.557, 2.524, 6.953], [8.149, 4.062, 5.343], [8.451, 0.153, 7.217], [8.473, 1.536, 8.085], [9.81, 8.014, 10.238], [3.91, 0.056, 9.479], [7.405, 5.312, 7.497], [1.475, 8.339, 9.077], [3.285, 7.091, 7.717], [7.002, 2.208, 8.155], [9.685, 7.836, 5.3], [2.261, 3.267, 13.847], [9.22, 2.327, 10.644], [7.765, 6.559, 9.866], [4.208, 3.879, 11.222], [7.878, 2.858, 18.163], [6.893, 1.584, 12.219], [9.504, 0.505, 12.877], [9.149, 1.198, 9.491], [10.048, 1.697, 11.873], [4.376, 4.826, 8.075], [3.002, 2.8, 10.959], [6.212, 5.572, 11.712], [0.033, 0.437, 14.072], [0.69, 4.354, 9.416], [0.984, 4.418, 7.832], [3.236, 1.401, 10.153], [9.24, 9.634, 12.079], [9.368, 2.627, 7.325], [6.076, 0.352, 11.609], [7.318, 6.586, 5.17], [1.026, 5.926, 5.574], [5.529, 4.662, 5.715], [1.165, 9.941, 19.713], [3.79, 6.354, 22.109], [6.278, 1.107, 23.868], [3.79, 9.853, 22.111], [6.552, 2.9, 19.765], [6.32, 6.354, 21.912], [1.073, 6.35, 21.932], [8.252, 9.748, 18.471], [6.277, 4.605, 23.866], [3.478, 1.1, 23.929], [5.194, 1.008, 20.255], [8.717, 8.102, 23.932], [1.032, 4.6, 23.889], [6.278, 8.11, 23.861], [9.047, 2.847, 22.117], [2.416, 4.484, 19.98], [6.762, 9.746, 19.866], [4.306, 8.032, 18.254], [5.155, 8.06, 20.121], [0.279, 5.763, 18.013], [8.118, 6.576, 18.346], [6.319, 9.861, 21.907], [2.329, 6.351, 23.512], [5.72, 2.758, 15.761], [1.146, 6.205, 19.7], [9.088, 4.682, 18.333], [10.165, 1.098, 22.412], [9.046, 1.226, 18.574], [7.57, 9.852, 23.496], [2.907, 9.472, 18.692], [1.074, 9.852, 21.931], [7.724, 4.612, 19.942], [3.681, 3.987, 14.404], [2.329, 2.849, 23.512], [10.376, 4.555, 20.246], [10.162, 4.598, 22.414], [7.702, 8.121, 20.443], [7.57, 6.351, 23.499], [2.329, 9.851, 23.512], [9.047, 9.85, 22.115], [2.956, 6.619, 18.751], [2.388, 1.209, 19.788], [6.322, 2.85, 21.909], [1.202, 2.885, 19.689], [10.393, 2.835, 18.122], [7.668, 1.153, 20.048], [7.57, 2.848, 23.498], [3.477, 8.101, 23.928], [4.908, 4.603, 22.393], [3.934, 4.707, 18.692], [6.803, 6.455, 19.924], [1.074, 2.845, 21.93], [3.793, 2.852, 22.113], [7.03, 6.516, 16.623], [4.025, 0.848, 18.652], [8.234, 3.548, 14.283], [4.908, 8.105, 22.39], [4.91, 1.103, 22.392], [5.601, 6.264, 18.192], [1.033, 8.102, 23.889], [8.716, 4.598, 23.93], [7.953, 0.95, 13.315], [10.163, 8.101, 22.414], [5.2, 4.645, 20.266], [2.648, 3.045, 17.81], [8.458, 5.139, 16.379], [1.034, 1.103, 23.889], [8.72, 1.098, 23.931], [10.383, 1.137, 20.221], [9.047, 6.35, 22.12], [3.476, 4.602, 23.927], [4.039, 0.962, 16.596], [7.688, 2.515, 11.16], [6.107, 5.592, 14.882], [10.137, 2.471, 15.411], [3.974, 6.09, 14.969], [5.472, 9.794, 18.153], [1.819, 9.239, 14.088], [6.486, 3.752, 14.388], [5.887, 2.602, 12.99], [5.001, 2.836, 18.386], [4.642, 9.439, 13.378], [0.96, 4.141, 14.032], [4.788, 7.554, 16.133], [3.962, 4.882, 16.593], [0.037, 8.502, 15.797], [0.149, 10.237, 18.017], [3.736, 2.818, 16.232], [10.439, 6.233, 14.726], [0.46, 8.093, 20.123], [5.866, 10.068, 15.449], [2.365, 6.87, 15.024], [9.263, 9.37, 16.776], [7.707, 8.331, 16.1]]}, "structure_after_r2SCAN": {"cell_angstrom": [10.5, 10.5, 29.0], "elements": "Si Si Si O O Si O Si O O O O O Si O Si O Si O O O Si O O Si O O O O O Si Si Si O Si Si O Si O O O O Si O Si O O O O O Si Si O O O Si Si O O O Si O O Si O O O O O O O O Hf O O O Hf O O O O O O O O O O O Hf Hf O O O O Hf O Hf Hf Hf Hf Hf O O O O Hf O Hf O Hf Hf O O O O Hf O O Hf O Hf Hf Hf O O Hf Hf O Hf Hf O O O O Hf O O O O O O O O O O O Sr Ta O Sr Ta O O O O O O O O Ta Sr O Sr O Ta O", "tags": "1000001001111010101000100000111111001100000110100011111111101111011010001222122122122221111112211121212112121222112111222112211122122121112212211111111111111111111111", "positions_angstrom": [[4.596, 5.31, 11.484], [4.351, 6.326, 8.651], [2.448, 8.462, 7.802], [2.838, 4.144, 5.962], [7.627, 9.33, 5.105], [5.653, 1.527, 7.552], [5.313, 0.567, 8.777], [7.677, 0.293, 5.799], [6.146, 0.677, 6.232], [2.545, 2.258, 12.266], [6.324, 8.257, 11.44], [4.014, 6.199, 10.242], [3.922, 5.789, 12.896], [7.079, 5.138, 5.905], [8.56, 0.188, 16.206], [1.261, 4.443, 6.212], [2.032, 3.682, 10.084], [0.442, 7.311, 6.153], [4.184, 9.556, 10.696], [1.574, 8.473, 6.419], [0.241, 3.421, 5.411], [9.214, 2.897, 5.727], [8.483, 6.98, 12.25], [8.537, 1.519, 5.068], [8.112, 7.9, 5.735], [5.745, 7.101, 8.493], [7.882, 7.853, 7.356], [10.353, 6.924, 7.604], [9.962, 3.585, 10.054], [0.476, 7.655, 12.627], [0.265, 7.275, 9.161], [9.693, 8.047, 11.779], [7.141, 6.867, 11.315], [0.636, 5.886, 9.896], [7.291, 6.694, 8.345], [4.309, 4.074, 6.641], [2.3, 1.704, 14.866], [5.321, 9.488, 11.886], [3.362, 9.729, 8.15], [4.557, 2.524, 6.953], [8.149, 4.062, 5.343], [8.451, 0.153, 7.217], [8.473, 1.536, 8.085], [9.771, 8.036, 10.161], [3.962, 0.037, 9.437], [7.405, 5.312, 7.497], [1.491, 8.316, 9.085], [3.285, 7.091, 7.717], [7.002, 2.208, 8.155], [9.685, 7.836, 5.3], [2.21, 2.88, 13.702], [9.309, 2.244, 10.662], [7.782, 6.528, 9.848], [4.367, 3.728, 11.123], [7.516, 2.293, 18.128], [6.994, 1.635, 12.315], [9.549, 0.373, 12.856], [9.167, 1.164, 9.473], [10.143, 1.519, 11.838], [4.376, 4.826, 8.075], [3.089, 2.749, 10.825], [6.19, 5.606, 11.663], [0.089, 0.173, 14.029], [0.748, 4.353, 9.422], [0.984, 4.418, 7.832], [3.234, 1.407, 9.934], [9.147, 9.533, 12.076], [9.368, 2.627, 7.325], [6.112, 0.429, 11.717], [7.318, 6.586, 5.17], [1.026, 5.926, 5.574], [5.529, 4.662, 5.715], [0.832, 9.45, 19.604], [3.428, 5.852, 21.984], [5.916, 0.606, 23.744], [3.428, 9.351, 21.986], [6.162, 2.367, 19.662], [5.958, 5.852, 21.787], [0.711, 5.848, 21.808], [7.912, 9.284, 18.318], [5.915, 4.103, 23.741], [3.116, 0.598, 23.804], [4.843, 0.55, 20.131], [8.355, 7.6, 23.807], [0.67, 4.098, 23.764], [5.915, 7.608, 23.737], [8.685, 2.345, 21.992], [2.031, 4.011, 19.827], [6.444, 9.269, 19.751], [3.955, 7.565, 18.186], [4.813, 7.598, 20.05], [-0.166, 5.219, 17.867], [7.8, 6.088, 18.202], [5.957, 9.359, 21.783], [1.967, 5.849, 23.387], [5.625, 2.24, 15.662], [0.75, 5.708, 19.514], [8.648, 4.136, 18.286], [9.803, 0.597, 22.287], [8.712, 0.698, 18.486], [7.208, 9.35, 23.372], [2.564, 8.992, 18.602], [0.712, 9.35, 21.806], [7.341, 4.113, 19.862], [3.537, 3.661, 14.345], [1.967, 2.348, 23.387], [9.983, 4.063, 20.121], [9.8, 4.097, 22.29], [7.406, 7.651, 20.323], [7.208, 5.85, 23.374], [1.967, 9.349, 23.388], [8.684, 9.348, 21.99], [2.565, 6.136, 18.575], [2.037, 0.769, 19.572], [5.96, 2.348, 21.784], [0.846, 2.413, 19.573], [10.042, 2.334, 18.013], [7.338, 0.632, 19.985], [7.208, 2.346, 23.373], [3.115, 7.599, 23.803], [4.546, 4.102, 22.268], [3.577, 4.249, 18.555], [6.505, 5.997, 19.834], [0.712, 2.343, 21.805], [3.431, 2.35, 21.988], [6.55, 6.205, 16.587], [3.699, 0.335, 18.506], [8.522, 3.607, 14.296], [4.545, 7.603, 22.266], [4.548, 0.601, 22.267], [5.249, 5.873, 18.204], [0.671, 7.6, 23.764], [8.354, 4.096, 23.805], [8.076, 0.948, 13.366], [9.801, 7.599, 22.289], [4.81, 4.089, 20.142], [2.355, 2.739, 17.534], [7.466, 4.328, 16.507], [0.672, 0.601, 23.764], [8.358, 0.596, 23.806], [10.049, 0.627, 20.107], [8.685, 5.849, 21.995], [3.114, 4.101, 23.802], [3.783, 0.497, 16.493], [7.805, 2.495, 11.21], [5.981, 5.358, 14.697], [10.249, 2.082, 15.448], [3.804, 5.661, 14.841], [5.145, 9.306, 18.067], [1.804, 8.96, 14.136], [6.778, 3.609, 14.756], [6.139, 2.693, 13.168], [4.658, 2.327, 18.224], [4.726, 9.329, 13.366], [0.903, 3.728, 13.919], [4.541, 7.082, 16.111], [3.98, 4.454, 16.498], [-0.302, 8.05, 15.556], [-0.164, 9.708, 17.906], [3.7, 2.408, 16.104], [10.298, 5.86, 14.149], [0.131, 7.6, 19.98], [5.865, 10.069, 15.404], [2.187, 6.426, 14.916], [8.985, 8.915, 16.608], [7.394, 7.923, 16.027]]}, "run_times": ["melt and quench of 2 cells with the learned potential PET-MAD, 64 runs (166 atoms): 3,141 to 6,192 s each on 4 vCPUs (AMD EPYC).", "r²SCAN relaxation, 128 runs (166 atoms): 117 to 1,399 s each on 16 vCPUs (AMD EPYC, Intel Xeon).", "HSE06 single point, 4 runs (166 atoms): 472 to 750 s each on 16 vCPUs (AMD EPYC, Intel Xeon)."]}